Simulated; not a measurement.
{"formula": "NbIrCuIn", "space_group": "F-43m", "property": "orbital make-up of the electronic states", "method": {"name": "r²SCAN, with Löwdin's projections of the states", "program": "our DFT code", "known_error": "In our tests on 61 crystals, our DFT code and VASP agreed within 0.05 eV on a centre and 1 point on a share nine times in ten, but another choice of orbitals often changes a share by 10 to 60% of itself, and typically moves a centre by 0.1 eV, or by 0.3 for an early metal's d and 0.7 for a metal's p."}, "notes": ["Our DFT code projects the states on free atoms' orbitals, made orthogonal by Löwdin's method, and our own script averages over energy, so counts and shares are approximate.", "A shell's centre is the mean energy of the middle 80% of its filled states, over all its element's atoms, and its marks are the means around their 10% and 90% points. Its count includes its share of the bonds, so a formally empty shell has one too.", "Energies are from the valence-band top, and states are counted down to −12 eV, or −17 for Nb 4d, In 5s and In 5p. A shell may have gaps between its marks, so its centre is a mean and needn't be a level. Weight in a distant band can pull a mark far out, and the centre too.", "The shares of the highest filled and the lowest empty state are means over any states that are degenerate with them. Those within 0.3 eV can differ, since a flatter band nearby can outweigh that state.", "The rest of the states lies in shells that aren't named, such as most elements' outer s, or in no orbital, as between the atoms. Most metals' empty p shells aren't projected on, so their neighbours' counts and shares take in part of that weight.", "These states are calculated without spin–orbit coupling, which would split In 5p and Ir 5d.", "The remaining notes are on the crystal's structure and ground state.", "In an intermetallic compound, boride, carbide or silicide of a transition metal, the gap in r²SCAN can be too wide as well as too narrow."], "structure": {"cell": {"a": 6.345}, "sites": [["Nb", "4a", 0, 0, 0], ["Ir", "4c", 0.25, 0.25, 0.25], ["Cu", "4d", 0.75, 0.75, 0.75], ["In", "4b", 0.5, 0.5, 0.5]], "relaxed_in": "r²SCAN", "starting_structure": "a calculated one from the Open Quantum Materials Database"}, "values": {"filled_shells": {"Nb 4d": {"electrons_per_atom": 4.3, "centre_eV": -2.68, "lower_mark_eV": -5.6, "upper_mark_eV": -0.3}, "Ir 5d": {"electrons_per_atom": 8.0, "centre_eV": -3.07, "lower_mark_eV": -4.9, "upper_mark_eV": -1.3}, "Cu 3d": {"electrons_per_atom": 9.7, "centre_eV": -3.01, "lower_mark_eV": -4.0, "upper_mark_eV": -1.7}, "In 5s": {"electrons_per_atom": 1.1, "centre_eV": -7.06, "lower_mark_eV": -8.8, "upper_mark_eV": -2.6}, "In 5p": {"electrons_per_atom": 2.5, "centre_eV": -3.67, "lower_mark_eV": -6.3, "upper_mark_eV": -0.6}}, "shares_within_0.3_eV_of_the_valence_band_top_percent": {"Nb 4d": 51, "Ir 5d": 18, "Cu 3d": 16, "In 5p": 11, "the rest": 4}, "shares_within_0.3_eV_of_the_conduction_band_bottom_percent": {"Ir 5d": 41, "Nb 4d": 39, "In 5p": 8, "In 5s": 1, "the rest": 10}, "shares_of_the_highest_filled_state_percent": {"Nb 4d": 45, "Ir 5d": 33, "In 5p": 10, "Cu 3d": 9, "the rest": 3}, "shares_of_the_lowest_empty_state_percent": {"Ir 5d": 62, "Nb 4d": 21, "In 5p": 4, "the rest": 12}}, "ground_state": {"method": "r²SCAN", "program": "our DFT code", "energy_above_hull_meV_per_atom": 56, "magnetic_order": "none"}, "run_times": {"this_property": ["Our DFT code, r²SCAN single point with density of states (4 atoms, 8×8×8 k-mesh, 15×15×15 k-mesh for the density of states): 24 s on 4 vCPUs (Intel Xeon)."]}}